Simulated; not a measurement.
{"title": "Diffusion of Cu through β-Ta, as an interstitial", "series": ["Cu in elemental metals, between the sites", "Guests in β-Ta, between the sites"], "method": "Plane-wave PAW DFT in our DFT code, in a neutral periodic cell of the ideal crystal, of fixed size, at 0 K, with no zero-point energy or spin–orbit coupling. The learned potential PET-OMat-S 1.0 proposed starting structures, and gives none of the values. r²SCAN relaxed them with quicker settings: a 2×2×2 k-mesh, a smearing of 0.2 eV, coarser grids, larger cores for a host's late metals, and plane waves that fade out around 390 eV. r²SCAN's energies are single points at those structures, on a 5×5×5 mesh (interpolated from a coarser one) with that cutoff at 450 eV and a search for lower electronic and magnetic states, and are extrapolated from a smearing of 0.1 eV to none. PBEsol, RPBE and optB86b-vdW gave single points on the coarse mesh, with spin only where r²SCAN has moments and with those structures stretched to each one's own lattice, and take r²SCAN's correction for the mesh. Tantalum has 13 valence electrons.", "search": "The potential found 10 forms and tried 54 paths between them. r²SCAN then made 18 relaxations, screened the saddles that could matter by single points, and made 15 climbing-image elastic bands, from bent starts. No saddle's vibrations were calculated. The search lets the guest push out a host atom that stays near, but adds no other defect to the ideal crystal. This is diffusion through the perfect lattice, while in a real film grain boundaries are often much faster.", "definitions": "The migration barrier is the highest saddle of the lowest path found on which the guest can travel without end, over the defect's lowest form. The highest saddle over the guest's own element is the solution energy plus the barrier. The guest comes from face-centred cubic Cu. A relaxation volume is by how much the defect would swell the crystal at a fixed shape (which the bulk modulus also assumes), and directions are on the conventional cell's three axes.", "known_errors": "Against measurements, the main method's activation energies, by the lower of both routes, were 24% off on average (0.28 eV, and at worst 56% too low, for Ni in Zr) for 5 fast diffusers in Ti and Zr. Differences between guests in one host were off by 0.26 eV, which is 26% of their mean size, and 6 of the 6 over 0.3 eV had the right sign. That misses our mark for the values. The barrier wasn't checked apart from the other terms. In tests, a final mesh 1.6 times as dense moved 9 barriers by 0.01 eV on average (0.4% of their size, and 0.03 eV at most), and 21 vacancies' formation energies by 0.03 eV on average (1.4% of their size, and 0.13 eV at most). Cells of twice the size moved 14 barriers by 0.09 eV on average (3.0% of their size, and 0.39 eV at most), and 12 vacancies' formation energies by 0.07 eV on average (2.3% of their size, and 0.29 eV at most). VASP in our DFT code's place moved 7 barriers by 0.01 eV on average (0.3% of their size, and 0.02 eV at most), and 4 vacancies' formation energies by 0.01 eV on average (0.3% of their size, and 0.02 eV at most). The search can miss a lower path or form. Of 53 routes that a test searched again, twice as hard and with other potentials, 4 ended with a saddle or a resting form over 0.1 eV lower, and 2 with one that much higher, by up to 23% of the barrier. ", "host": {"name": "β-Ta", "structure": "σ type (the β phase)", "space_group": "P4_2/mnm (136)", "r²SCAN lattice constants, Å": [10.209, 10.209, 5.304], "r²SCAN bulk modulus, GPa": 203, "supercell": "120 sites, at least 14.44 Å from their images"}, "values": {"migration barrier, eV": {"r²SCAN": 0.92, "PBEsol": 0.88, "RPBE": 0.83, "optB86b-vdW": 0.86}, "solution energy, eV": {"r²SCAN": 2.45, "PBEsol": 2.46, "RPBE": 2.46, "optB86b-vdW": 2.43}, "highest saddle over the guest's own element, eV": {"r²SCAN": 3.38, "PBEsol": 3.34, "RPBE": 3.29, "optB86b-vdW": 3.29}, "highest saddle over the guest on a host's site, eV": {"r²SCAN": 3.1, "PBEsol": 3.16, "RPBE": 3.01, "optB86b-vdW": 3.09}, "directions": "That barrier is for travel along [0 0 1] or any equivalent.", "migration barrier in all three dimensions, eV": {"r²SCAN": 1.09, "PBEsol": 1.01, "RPBE": 0.98, "optB86b-vdW": 0.99}, "agreement": "r²SCAN, PBEsol, RPBE and optB86b-vdW put the migration barrier from 0.83 to 0.92 eV, a spread of 10% of r²SCAN's value."}, "rates": {"about": "Each is log₁₀ of a rate in s⁻¹, as ν exp(−E/kT) with that functional's energy. ν is 2.9 THz, the frequency in a sine-shaped well of the limiting hop's r²SCAN height, length and mass. That leaves out the entropy and the number of equivalent hops, which can add two or more decades, and an error of 0.1 eV is 0.75 decades at 400 °C.", "one interstitial's passages over the highest saddle": {"100 °C": {"r²SCAN": 0.0, "PBEsol": 0.5, "RPBE": 1.3, "optB86b-vdW": 0.8}, "400 °C": {"r²SCAN": 5.6, "PBEsol": 5.8, "RPBE": 6.3, "optB86b-vdW": 6.0}, "800 °C": {"r²SCAN": 8.1, "PBEsol": 8.3, "RPBE": 8.6, "optB86b-vdW": 8.4}}}, "the lowest form, in r²SCAN": {"form": "The guest lies off the sites, 1.77 Å from the nearest.", "guest's nearest atoms' distances, Å": {"Ta": [2.28, 2.36, 2.36, 2.55, 2.56]}, "guest's Bader charge, e": -1.24, "guest's Bader volume, Å³": 15.1, "guest's moment, μB": 0.0, "relaxation volume, Å³": 14.4, "atoms around the guest (x y z from it, Å)": "Ta 1.62 -1.61 -0.01; Ta -1.26 1.28 -1.53; Ta -1.27 1.28 1.52; Ta -1.42 -2.11 0.00; Ta 2.12 1.44 0.00; Ta -0.33 -1.59 2.59; Ta -0.33 -1.59 -2.60; Ta 1.60 0.34 2.59; Ta 1.60 0.34 -2.60; Ta -3.45 0.11 0.00; Ta -0.10 3.47 0.00"}, "the highest saddle, in r²SCAN": {"on a hop in which": "the guest moves 2.85 Å", "guest's nearest atoms' distances, Å": {"Ta": [2.27, 2.37, 2.38, 2.44, 2.46]}, "guest's Bader charge, e": -1.17, "guest's Bader volume, Å³": 14.8, "guest's moment, μB": 0.0, "relaxation volume, Å³": 16.8, "atoms around the guest (x y z from it, Å)": "Ta -1.85 -1.32 0.00; Ta 0.72 1.56 -1.63; Ta -0.53 1.74 1.54; Ta 1.79 -0.47 1.60; Ta 1.30 -1.58 -1.37; Ta -1.31 -0.93 -2.59; Ta -1.34 -0.96 2.64; Ta -2.11 1.98 -1.29; Ta 2.27 2.19 1.35"}, "path": {"about": "Energies here are r²SCAN's with the quicker settings, over form A, which is the lowest with the final ones. These hops can be repeated without end, and each round advances the guest by 5.3 Å along [0 0 1] on average.", "forms": {"A": {"energy, eV": 0.0, "form": "The guest lies off the sites, 1.77 Å from the nearest."}, "B": {"energy, eV": 0.9, "form": "The guest lies off the sites, 1.74 Å from the nearest."}, "C": {"energy, eV": 0.04, "form": "The guest lies off the sites, 1.78 Å from the nearest."}}, "hops": [{"from": "A", "to": "B", "in which": "the guest moves 2.16 Å", "top, eV": 0.9}, {"from": "B", "to": "C", "in which": "the guest moves 2.85 Å", "top, eV": 0.91}, {"from": "C", "to": "C", "in which": "the guest moves 0.42 Å", "top, eV": 0.04}, {"from": "C", "to": "B", "in which": "the guest moves 2.85 Å", "top, eV": 0.91}, {"from": "B", "to": "A", "in which": "the guest moves 2.16 Å", "top, eV": 0.9}]}, "run_times": ["r²SCAN relaxation of the perfect supercell, in our DFT code (120 atoms): 214 s on 16 vCPUs (AMD EPYC).", "r²SCAN single points at the full cutoff, on the fine mesh with a search for lower electronic states, and on the coarse mesh, in our DFT code, 6 runs (120 to 121 atoms): 1,021 to 2,269 s each on 16 vCPUs (AMD EPYC, Intel Xeon).", "single points in PBEsol, RPBE, optB86b-vdW, in our DFT code, 2 runs (120 to 121 atoms): 202 to 2,087 s each on 8 vCPUs (AMD EPYC, Intel Xeon).", "relaxations of a reference crystal or molecule in each functional, in our DFT code, 6 runs (1 to 30 atoms): 5 to 105 s each on 8 vCPUs (AMD EPYC).", "a search for forms and paths with the learned potential PET-OMat-S 1.0, which only proposes structures (121 atoms): 603 s on 8 vCPUs (Intel Xeon).", "a stretch of the search for the lowest path, which is many r²SCAN relaxations and elastic bands, in our DFT code, 8 runs (121 atoms): 3 to 4,467 s each on 16 vCPUs (AMD EPYC)."]}